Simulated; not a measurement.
{"series": "Capture at the levels of Ti_Hf–Li_i in monoclinic HfO₂", "what_changes": "the charge", "about": "These values are gathered from the members' own records, and the series may have further members that aren't given here. A pair of members is compared in the methods that have both. The methods disagree on it if two put it in opposite orders, each by more than any stated margin, and it's otherwise too close to tell if one is within that margin. Signs are counted likewise. A percentage is null where the mean size is within the margin. Agreement between methods doesn't show that they're right.", "quantities": [{"quantity": "the level above the valence band, in eV", "methods_and_checks": ["DFT, in supercells of 120 to 224 sites, with the screened hybrid HSE06, r²SCAN with 1/ε∞ of exact exchange (DD-r²SCAN), the middle-range hybrid HISS and plain r²SCAN. Each has its own band edges and its own curves, along the line between the two charges' minima. A small v is a vacancy. HSE06's levels passed their lab check, missing 55 measured ones, mostly in Si, Ge and GaN, by 0.13 eV on average (10% of the gap), while HISS's and r²SCAN's failed it. HSE06's differences within a host missed by 0.14 eV, nearly their own mean size, its only three in oxides were about 0.4 eV too shallow, and no gate oxide or silicon nitride was checked."], "members": [{"member": "(+2/+1)", "note": "Its own record has further notes. It's outside the gap in r²SCAN. The search for starts, in HSE06 or r²SCAN, met a state well under its own lowest Ti_Hf–Li_i(+2), at this charge or another, in which the host had rearranged further or another defect had formed. That state wasn't taken as a start.", "HSE06": 0.27, "DD-r²SCAN": 0.74, "HISS": 0.74, "r²SCAN": -0.33}, {"member": "(+1/0)", "HSE06": 3.36, "DD-r²SCAN": 3.67, "HISS": 3.54, "r²SCAN": 2.92}, {"member": "(0/-1)", "HSE06": 4.9, "DD-r²SCAN": 5.26, "HISS": 5.45, "r²SCAN": 4.05}], "agreement": {"margin": 0.03, "all methods": {"on_each_pair's_order": {"agree": 3, "disagree": 0}}, "DD-r²SCAN against HSE06": {"on_each_member's_sign": {"agree": 3, "disagree": 0}, "on_each_pair's_order": {"agree": 3, "disagree": 0}, "mean_difference": 0.38, "mean_absolute_difference_as_percent_of_the_mean_size": 13.4, "mean_absolute_difference_in_changes_between_members_as_percent_of_their_mean_size": 3.5}, "HISS against HSE06": {"on_each_member's_sign": {"agree": 3, "disagree": 0}, "on_each_pair's_order": {"agree": 3, "disagree": 0}, "mean_difference": 0.4, "mean_absolute_difference_as_percent_of_the_mean_size": 14.1, "mean_absolute_difference_in_changes_between_members_as_percent_of_their_mean_size": 8.0}, "r²SCAN against HSE06": {"on_each_pair's_order": {"agree": 3, "disagree": 0}, "mean_absolute_difference_as_percent_of_the_mean_size": 22.2, "mean_absolute_difference_in_changes_between_members_as_percent_of_their_mean_size": 8.9}}}, {"quantity": "the mean of the two charges' relaxation energies, in eV", "methods_and_checks": ["DFT, in supercells of 120 to 224 sites, with the screened hybrid HSE06, r²SCAN with 1/ε∞ of exact exchange (DD-r²SCAN), the middle-range hybrid HISS and plain r²SCAN. Each has its own band edges and its own curves, along the line between the two charges' minima. A small v is a vacancy. These missed their lab check: 20 in HSE06, mostly in GaN, were too large by 0.17 eV on average (53% of their mean), as an offset and not a factor, though changes within a host were good to 28%."], "members": [{"member": "(+2/+1)", "note": "Its own record has further notes. HSE06's, DD-r²SCAN's and r²SCAN's rest on an extended curve.", "HSE06": 1.14, "DD-r²SCAN": 1.28, "HISS": 1.37}, {"member": "(+1/0)", "HSE06": 1.07, "DD-r²SCAN": 1.11, "HISS": 1.19, "r²SCAN": 0.9}, {"member": "(0/-1)", "note": "r²SCAN's rests on an extended curve.", "HSE06": 0.9, "DD-r²SCAN": 0.97, "HISS": 1.04, "r²SCAN": 0.72}]}, {"quantity": "the classical barrier to capturing an electron, in eV, where the level is in the gap and the curves give one under 2.5", "methods_and_checks": ["DFT, in supercells of 120 to 224 sites, with the screened hybrid HSE06, r²SCAN with 1/ε∞ of exact exchange (DD-r²SCAN), the middle-range hybrid HISS and plain r²SCAN. Each has its own band edges and its own curves, along the line between the two charges' minima. A small v is a vacancy. These missed their lab check: half of 16 in HSE06 were 0.12 to 2.3 eV where the measured activation energy is under 0.09, so a high one doesn't show that the real capture is slow."], "members": [{"member": "(+2/+1)", "note": "Its own record has further notes. HSE06's is over 2.5."}, {"member": "(+1/0)", "note": "HSE06's, DD-r²SCAN's, HISS's and r²SCAN's rest on an extended curve."}, {"member": "(0/-1)", "note": "DD-r²SCAN's, HISS's and r²SCAN's rest on an extended curve.", "HSE06": 0.0, "DD-r²SCAN": 0.04, "HISS": 0.0, "r²SCAN": 0.01}]}, {"quantity": "the classical barrier to capturing a hole, in eV, where the level is in the gap and the curves give one under 2.5", "methods_and_checks": ["DFT, in supercells of 120 to 224 sites, with the screened hybrid HSE06, r²SCAN with 1/ε∞ of exact exchange (DD-r²SCAN), the middle-range hybrid HISS and plain r²SCAN. Each has its own band edges and its own curves, along the line between the two charges' minima. A small v is a vacancy. These missed their lab check: half of 16 in HSE06 were 0.12 to 2.3 eV where the measured activation energy is under 0.09, so a high one doesn't show that the real capture is slow."], "members": [{"member": "(+2/+1)", "note": "Its own record has further notes. DD-r²SCAN's rests on an extended curve.", "DD-r²SCAN": 0.05, "HISS": 0.07}, {"member": "(+1/0)"}, {"member": "(0/-1)", "note": "HSE06's is over 2.5."}]}]}